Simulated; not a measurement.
{"material": "amorphous SiO₂/largely crystalline HfO₂ with an oxide layer of 75% La and 25% Nb", "family": "dipole layers between amorphous silica and largely crystalline hafnia", "design": {"dopant": "Nb", "codopant": "La", "share": 75}, "added_cations_1e14_per_cm2": {"La": 5.44, "Nb": 1.81}, "method": "Learned potentials made this structure. NEP89 quenched the two films, and PET-MAD relaxed them, and then, with every mass set to 25 u, melted the middle of the stack at 5000 K, held it at 3200 K for 4.5 ps, cooled it to 1400 K in 9 ps and then to 100 K, and relaxed it. r²SCAN at 500 eV (PAW, Γ point, dipole correction) then relaxed it for up to 12 steps, towards 0.12 eV/Å. Atoms tagged 0 stayed where the potentials put them, and those tagged 2 moved as one body. The undoped stacks' and crystalline oxides' values were calculated beforehand in the DFT code, with the same PAW files. A threshold shift is the vacuum step of a blank, which is the same stack with a layer of HfO₂, less this stack's.", "check_against_measurements": "This method missed its check: for six elements, differences between mean shifts were 0.32 V off, where 0.25 was allowed and predicting no change gives 0.44. That supports a large change's direction, and not its size. The other quantities are unchecked. No measured shift was compared for Nb.", "limits": "There is no silicon channel, gate metal or fixed charge, and the layer was put at the interface by hand. The potentials have no explicit long-range electrostatics. PET-MAD's energies favour large dipoles more than r²SCAN's do, so it probably exaggerates differences between layers. The slab's free faces can set its gap. The melt's height is fixed by an assumed volume for each oxide, which the added thickness mostly repeats.", "note": "This is one small glass. Its step scatters from glass to glass by 0.6 to 1.2 V, depending on the layer, so only the mean of many is a prediction. A state's shares are as the DFT code divides it among the atoms, and another division would give other shares.", "zero_of_the_shifts": "The blank only adds HfO₂ to HfO₂, which should shift nothing, yet its vacuum step lies 0.26 ± 0.05 V from that of the stack with no layer, for an unknown cause. So the zero of these shifts is unsure by about that much, and those from the blank were mostly more negative than the measured ones.", "threshold_shift_of_all_cells_V": {"mean": -0.548, "standard_error": 0.065, "cells": 128, "mean_from_the_stack_with_no_layer": -0.283}, "r2SCAN": {"vacuum_step_hafnia_less_silica_eV": -0.693, "slab_gap_eV": 3.384, "highest_filled_state_shares": {"O": 0.93, "Si": 0.0, "Hf": 0.01, "La": 0.05, "Nb": 0.0}, "lowest_empty_state_shares": {"O": 0.32, "Si": 0.0, "Hf": 0.07, "La": 0.03, "Nb": 0.58}, "threshold_shift_V": -0.8, "largest_force_left_eV_per_angstrom": 0.078, "dopants": {"La": {"effective_coordination_number": 5.26, "oxygen_bond_angstrom": 2.406, "share_of_its_oxygens_on_Si": 0.12, "share_of_its_oxygens_on_Hf": 0.72}, "Nb": {"effective_coordination_number": 4.59, "oxygen_bond_angstrom": 1.904, "share_of_its_oxygens_on_Si": 0.2, "share_of_its_oxygens_on_Hf": 0.5}}, "Si_O_Si_bridges": 45, "oxygens_on_one_Si": 6, "O_O_bonds": 0}, "HSE06_on_that_structure": {"vacuum_step_hafnia_less_silica_eV": -0.771, "slab_gap_eV": 4.454}, "structure_from_the_learned_potentials": {"cell_angstrom": [10.5, 10.5, 30.0], "elements": "O Si Si O O Si Si O O Si O O Si O O O O O Si O O O O O O O O O Si O O Si O O O Si Si O O O Si O O O Si O O Si O O Si Si Si O Si O O O O Si O O Si Si Si O Si Si O O O O Hf Hf O Hf Hf O O O Hf Hf O O O O O O O O O O Hf O O O Hf Hf Hf O O O O O O Hf O Hf O O O O O O O O O Hf Hf Hf O O O Hf O O O Hf O O Hf Hf Hf O O Hf O O Hf O O Hf O Hf O O La O O La O La O O O La Nb Nb O La La O O O O O", "tags": "1000101111101001001100001010101011101111000010000101110001101010001001101211121122121222121222211212211122211212112222212111111212112122221111221111111111111111111111", "positions_angstrom": [[9.854, 10.339, 10.281], [2.773, 7.508, 6.255], [5.548, 6.995, 7.059], [3.584, 1.217, 8.0], [1.198, 2.728, 9.13], [3.217, 6.475, 8.765], [0.615, 4.092, 9.95], [3.489, 2.601, 10.249], [2.298, 0.42, 10.19], [3.238, 10.489, 11.474], [8.499, 2.3, 9.558], [2.497, 7.604, 7.854], [4.024, 2.154, 13.385], [8.548, 8.969, 6.097], [0.393, 4.509, 6.833], [8.269, 8.561, 11.616], [6.854, 7.806, 7.571], [10.115, 5.268, 9.196], [2.571, 1.728, 9.265], [2.757, 8.995, 11.818], [9.142, 8.653, 8.667], [6.147, 5.694, 6.297], [2.276, 0.732, 5.867], [8.913, 0.657, 7.634], [1.875, 4.554, 10.874], [10.33, 0.14, 5.49], [2.602, 7.7, 17.014], [8.212, 4.478, 7.541], [8.339, 9.952, 10.879], [4.796, 1.503, 5.717], [9.96, 3.766, 11.101], [2.027, 4.667, 6.787], [2.992, 6.849, 10.31], [7.487, 0.517, 11.924], [6.043, 2.315, 10.343], [0.05, 9.358, 9.088], [5.847, 3.87, 9.781], [3.058, 0.972, 12.773], [4.83, 0.038, 11.087], [0.995, 7.056, 12.106], [6.69, 4.342, 6.998], [7.545, 0.778, 5.374], [4.416, 7.71, 6.103], [2.776, 3.269, 6.377], [6.021, 1.094, 11.445], [5.593, 3.934, 8.14], [2.401, 5.958, 5.819], [9.656, 5.201, 7.649], [9.346, 6.672, 7.038], [8.068, 3.082, 12.34], [8.824, 0.057, 6.102], [3.352, 3.936, 11.148], [0.976, 6.689, 13.692], [0.969, 8.345, 9.896], [1.202, 10.078, 6.195], [2.55, 5.073, 8.275], [4.798, 6.534, 8.419], [2.49, 6.81, 14.218], [4.688, 4.693, 10.589], [6.364, 1.635, 6.13], [7.306, 4.484, 10.222], [6.475, 1.238, 7.713], [8.368, 3.364, 10.769], [3.366, 1.736, 6.484], [7.773, 1.135, 8.696], [0.888, 9.844, 7.785], [1.921, 7.822, 11.056], [8.456, 7.984, 7.363], [6.737, 3.186, 5.886], [3.531, 3.563, 12.705], [7.327, 10.391, 9.639], [1.851, 8.677, 5.601], [4.536, 3.231, 20.432], [4.544, 2.204, 24.201], [4.589, 2.031, 18.491], [8.094, 3.189, 20.466], [1.248, 8.614, 20.517], [2.793, 1.056, 24.625], [0.816, 1.783, 18.974], [10.018, 0.602, 17.072], [2.79, 10.122, 23.097], [6.296, 10.12, 23.096], [3.034, 7.616, 20.052], [4.543, 3.457, 22.619], [8.037, 8.001, 16.418], [6.296, 8.747, 24.566], [9.794, 8.746, 24.577], [8.054, 8.709, 22.614], [7.912, 9.906, 18.876], [2.791, 6.308, 24.626], [6.325, 2.146, 20.304], [4.544, 0.732, 22.81], [9.791, 4.866, 23.102], [8.043, 5.985, 22.806], [6.294, 1.055, 24.624], [6.299, 9.93, 21.054], [7.83, 8.722, 20.521], [4.543, 7.455, 24.198], [3.763, 6.968, 15.708], [1.035, 8.709, 22.614], [8.046, 3.459, 22.617], [9.74, 9.625, 20.897], [5.395, 8.115, 15.328], [6.488, 0.097, 16.579], [1.042, 0.736, 22.808], [2.79, 4.868, 23.104], [4.542, 5.982, 22.811], [1.059, 3.158, 20.524], [8.282, 7.092, 19.389], [6.295, 3.497, 24.572], [5.028, 9.774, 18.682], [8.045, 0.736, 22.805], [6.345, 2.649, 16.781], [9.718, 1.966, 20.818], [1.042, 3.457, 22.622], [2.789, 8.748, 24.565], [6.293, 6.307, 24.624], [8.045, 2.202, 24.199], [6.293, 4.869, 23.101], [4.378, 3.213, 16.757], [4.544, 8.707, 22.614], [2.745, 4.598, 20.902], [2.853, 2.118, 20.445], [6.311, 8.633, 17.023], [5.494, 6.979, 17.887], [3.833, 5.104, 16.358], [2.832, 9.938, 20.936], [8.045, 7.455, 24.197], [0.483, 6.852, 20.043], [9.789, 3.494, 24.575], [9.712, 0.55, 19.21], [6.48, 1.214, 18.3], [1.04, 7.456, 24.198], [10.262, 6.279, 17.442], [9.79, 6.303, 24.626], [9.793, 10.117, 23.099], [9.793, 1.052, 24.626], [1.041, 5.983, 22.81], [4.612, 8.843, 20.443], [0.732, 4.327, 18.834], [0.778, 9.55, 18.832], [6.407, 5.852, 19.287], [2.793, 3.497, 24.577], [1.042, 2.202, 24.204], [8.06, 4.626, 18.906], [10.397, 7.61, 14.456], [8.013, 8.04, 13.847], [4.207, 2.299, 14.942], [6.081, 7.429, 20.532], [2.659, 5.877, 18.673], [8.345, 2.025, 18.67], [7.405, 1.322, 14.822], [9.757, 4.585, 20.938], [5.548, 1.771, 12.874], [2.482, 2.472, 16.98], [2.771, 0.628, 18.54], [9.743, 5.775, 19.098], [9.284, 4.223, 13.46], [0.462, 5.105, 13.701], [10.16, 8.753, 16.559], [0.22, 2.798, 16.93], [8.16, 5.544, 13.742], [8.61, 10.035, 14.588], [6.327, 4.642, 20.979], [9.228, 3.095, 14.906], [4.74, 4.574, 18.888]]}, "structure_after_r2SCAN": {"cell_angstrom": [10.5, 10.5, 30.0], "elements": "O Si Si O O Si Si O O Si O O Si O O O O O Si O O O O O O O O O Si O O Si O O O Si Si O O O Si O O O Si O O Si O O Si Si Si O Si O O O O Si O O Si Si Si O Si Si O O O O Hf Hf O Hf Hf O O O Hf Hf O O O O O O O O O O Hf O O O Hf Hf Hf O O O O O O Hf O Hf O O O O O O O O O Hf Hf Hf O O O Hf O O O Hf O O Hf Hf Hf O O Hf O O Hf O O Hf O Hf O O La O O La O La O O O La Nb Nb O La La O O O O O", "tags": "1000101111101001001100001010101011101111000010000101110001101010001001101211121122121222121222211212211122211212112222212111111212112122221111221111111111111111111111", "positions_angstrom": [[9.85, 10.341, 10.268], [2.773, 7.508, 6.255], [5.548, 6.995, 7.059], [3.584, 1.217, 8.0], [1.207, 2.714, 9.091], [3.217, 6.475, 8.765], [0.606, 4.063, 9.936], [3.477, 2.588, 10.26], [2.297, 0.406, 10.173], [3.226, 10.476, 11.465], [8.462, 2.309, 9.545], [2.497, 7.604, 7.854], [3.974, 2.146, 13.376], [8.548, 8.969, 6.097], [0.393, 4.509, 6.833], [8.224, 8.56, 11.584], [6.854, 7.806, 7.571], [10.115, 5.268, 9.196], [2.57, 1.722, 9.265], [2.742, 8.983, 11.815], [9.142, 8.653, 8.667], [6.147, 5.694, 6.297], [2.276, 0.732, 5.867], [8.913, 0.657, 7.634], [1.867, 4.543, 10.842], [10.33, 0.14, 5.49], [2.286, 7.37, 17.047], [8.212, 4.478, 7.541], [8.317, 9.952, 10.859], [4.796, 1.503, 5.717], [9.966, 3.683, 11.042], [2.027, 4.667, 6.787], [2.995, 6.848, 10.308], [7.48, 0.567, 11.837], [6.008, 2.324, 10.325], [0.05, 9.358, 9.088], [5.844, 3.876, 9.785], [3.02, 0.959, 12.759], [4.82, 0.035, 11.089], [1.024, 6.979, 12.108], [6.69, 4.342, 6.998], [7.545, 0.778, 5.374], [4.416, 7.71, 6.103], [2.776, 3.269, 6.377], [6.001, 1.114, 11.433], [5.593, 3.934, 8.14], [2.401, 5.958, 5.819], [9.656, 5.201, 7.649], [9.346, 6.672, 7.038], [8.003, 3.138, 12.314], [8.824, 0.057, 6.102], [3.336, 3.931, 11.143], [0.9, 6.519, 13.668], [0.959, 8.338, 9.906], [1.202, 10.078, 6.195], [2.55, 5.073, 8.275], [4.798, 6.534, 8.419], [2.389, 6.539, 14.279], [4.674, 4.689, 10.587], [6.364, 1.635, 6.13], [7.302, 4.502, 10.2], [6.475, 1.238, 7.713], [8.372, 3.383, 10.758], [3.366, 1.736, 6.484], [7.773, 1.135, 8.696], [0.888, 9.844, 7.785], [1.91, 7.798, 11.068], [8.456, 7.984, 7.363], [6.737, 3.186, 5.886], [3.493, 3.559, 12.706], [7.335, 10.355, 9.581], [1.851, 8.677, 5.601], [4.214, 2.803, 20.474], [4.219, 1.749, 24.232], [4.268, 1.619, 18.605], [7.791, 2.715, 20.507], [0.95, 8.118, 20.577], [2.468, 0.6, 24.656], [0.53, 1.28, 19.034], [9.805, 0.074, 17.124], [2.466, 9.666, 23.128], [5.971, 9.665, 23.126], [2.72, 7.145, 20.069], [4.219, 3.002, 22.65], [7.945, 7.737, 16.328], [5.971, 8.292, 24.596], [9.469, 8.291, 24.608], [7.73, 8.254, 22.645], [7.567, 9.398, 18.886], [2.466, 5.853, 24.657], [6.017, 1.704, 20.4], [4.219, 0.277, 22.841], [9.466, 4.411, 23.132], [7.718, 5.53, 22.837], [5.97, 0.6, 24.655], [5.992, 9.457, 21.084], [7.51, 8.244, 20.554], [4.218, 6.999, 24.228], [3.59, 6.636, 15.849], [0.71, 8.253, 22.645], [7.721, 3.004, 22.648], [9.416, 9.161, 20.917], [5.199, 7.786, 15.387], [6.133, -0.262, 16.661], [0.718, 0.28, 22.839], [2.465, 4.412, 23.135], [4.217, 5.527, 22.842], [0.764, 2.659, 20.569], [7.976, 6.609, 19.42], [5.97, 3.041, 24.603], [4.687, 9.374, 18.771], [7.721, 0.28, 22.836], [6.04, 2.3, 16.975], [9.418, 1.502, 20.86], [0.717, 3.002, 22.652], [2.464, 8.292, 24.596], [5.968, 5.852, 24.655], [7.721, 1.747, 24.23], [5.968, 4.413, 23.132], [4.089, 2.878, 16.907], [4.22, 8.252, 22.645], [2.424, 4.136, 20.909], [2.55, 1.648, 20.536], [6.221, 8.259, 17.03], [5.311, 6.571, 17.814], [3.458, 4.756, 16.482], [2.511, 9.465, 20.97], [7.72, 6.999, 24.228], [0.159, 6.369, 20.096], [9.464, 3.039, 24.606], [9.414, 0.061, 19.237], [6.133, 0.749, 18.424], [0.715, 7.0, 24.229], [10.059, 5.812, 17.522], [9.465, 5.848, 24.657], [9.469, 9.661, 23.13], [9.468, 0.596, 24.657], [0.716, 5.528, 22.841], [4.294, 8.379, 20.491], [0.397, 3.809, 18.87], [0.509, 9.056, 18.9], [6.093, 5.402, 19.281], [2.468, 3.042, 24.608], [0.718, 1.746, 24.234], [7.744, 4.151, 18.931], [10.327, 7.469, 14.418], [7.855, 7.917, 13.81], [4.176, 2.224, 14.941], [5.757, 6.967, 20.523], [2.257, 5.415, 18.694], [8.034, 1.516, 18.732], [6.976, 1.218, 14.988], [9.423, 4.142, 20.959], [5.498, 1.786, 12.85], [2.268, 1.972, 16.954], [2.505, 0.13, 18.612], [9.418, 5.275, 19.154], [9.096, 4.091, 13.636], [0.292, 4.972, 13.646], [10.19, 8.162, 16.695], [-0.01, 2.244, 16.938], [7.988, 5.387, 14.035], [8.01, 9.952, 14.462], [5.989, 4.211, 20.991], [9.037, 2.857, 15.003], [4.408, 4.144, 18.883]]}, "run_times": ["melt and quench of 2 cells with the learned potential PET-MAD, 64 runs (166 atoms): 2,450 to 6,468 s each on 4 vCPUs (AMD EPYC, Intel Xeon).", "r²SCAN relaxation, 128 runs (166 atoms): 124 to 1,191 s each on 16 vCPUs (AMD EPYC, Intel Xeon).", "HSE06 single point, 4 runs (166 atoms): 526 to 824 s each on 16 vCPUs (AMD EPYC, Intel Xeon)."]}